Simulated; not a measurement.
{"formula": "USb2O6", "space_group": "C2/m", "property": "surface energy and band edges", "of": {"face": "(1 1 -1)", "termination": "2 O, with O at 0.13 Å beneath it as cut"}, "method": {"name": "r²SCAN+rVV10 on a slab, with HSE06 for the band edges that are marked so", "program": "dft", "known_error": "In our tests on ten faces, ionisation energies were on average 0.4 eV off in HSE06 and 0.8 in r²SCAN, and up to 1.1 and 1.7 too low (MgO), and seven faces' affinities 0.3 and 0.4 eV off on average, and up to 0.9 and 1.2; the surface energy is untested."}, "notes": ["Layers, chains or molecules can stay where the learned potential left them, with forces under the limit, so the outer atoms' moves are unsure.", "The cut breaks 4.7 Sb–O (2.16 Å) and 4.7 U–O (2.35 Å) bonds per nm², for the two new faces together.", "The slab is bare and stoichiometric. A learned potential (PET-OMat) chose its cut and starting positions, from which r²SCAN+rVV10 relaxed it, with its middle held. A reconstruction may have been missed.", "The remaining notes are on the crystal's structure and ground state.", "Where empty 5f levels set the gap, that in r²SCAN+rVV10 can be far narrower than a hybrid functional's, and we haven't tested it against measurement.", "With spin–orbit coupling a gap in r²SCAN+rVV10 is usually too narrow, so it needn't be nearer the real one than the gap without."], "caution": "Some of these results are doubtful; see the notes after them.", "values": {"surface_energy_J_per_m2": 0.73, "ionisation_energy_eV": 6.28, "electron_affinity_eV": 4.86, "ionisation_energy_hse06_eV": 6.59, "electron_affinity_hse06_eV": 3.99, "gap_at_face_eV": 1.42, "tensile_surface_stress_averaged_over_directions_N_per_m": 0.7, "outer_atoms_move_out_from_slab_middle_A": {"O": -0.03}}, "structure": {"cell": {"a": 13.542, "b": 3.975, "c": 5.054, "beta": 103.96}, "sites": [["U", "2a", 0, 0, 0], ["Sb", "4i", 0.3085, 0, 0.2646], ["O", "4i", 0.0837, 0, 0.3402], ["O", "4i", 0.1962, 0, 0.9039], ["O", "4i", 0.4321, 0, 0.1277]], "relaxed_in": "r²SCAN+rVV10", "starting_structure": "a measured one from the Crystallography Open Database", "slab": {"atoms": 54, "thickness_A": 18.7, "surface_cell": {"a": 6.43, "b": 7.06, "gamma": 110.9}}}, "ground_state": {"method": "r²SCAN+rVV10", "program": "dft", "energy_above_hull_meV_per_atom": 7, "magnetic_order": "none"}, "notes_on_the_results": {"notes": ["Those differ slightly, which adds to the error of any difference between the runs, and can by itself fail a check.", "The band edges in HSE06 rest on its gap for the crystal, of 2.60 eV. Spin–orbit coupling, which is left out, may narrow this gap, as it does those of UO₃'s forms by 0.4 to 1.0 eV (Wei et al., 2025). Without it, HSE06's gaps for four of those are 0.3 to 1.3 eV wider than the measured ones.", "The values leave out spin–orbit coupling, which takes the crystal's gap from 1.42 to 1.24 eV, and can move both band edges."]}, "run_times": {"this_property": ["The learned potential PET-OMat, first guess at the structure, which DFT may not use (9 atoms): 11 s on 4 vCPUs (Intel Xeon).", "The learned potential PET-OMat, screening and relaxations of candidate slabs, 3 runs (at most 128 atoms): from 70 s (1 face) to 4.2 min (15 faces) on 16 vCPUs (AMD EPYC), summing to 7.2 min.", "r²SCAN+rVV10 relaxation in a fixed cell (27 atoms, 15 k-points, cell with vacuum, 6 steps): 2.1 min on 16 vCPUs (AMD EPYC).", "r²SCAN+rVV10 single point (27 atoms, 18 k-points, cell with vacuum): 29 s on 16 vCPUs (AMD EPYC).", "r²SCAN+rVV10 single point (9 atoms, 90 k-points): 23 s on 4 vCPUs (Intel Xeon Platinum 8488C).", "r²SCAN+rVV10 relaxation in a fixed cell, 5 runs (cell with vacuum): from 23 s (36 atoms, 9 k-points, 7 steps) to 84 s (72 atoms, 10 k-points, 7 steps) on 16 vCPUs (Intel Xeon), summing to 4.2 min.", "r²SCAN+rVV10 single point, 6 runs (cell with vacuum): from 19 s (54 atoms, 12 k-points) to 60 s (72 atoms, 12 k-points) on 16 vCPUs, summing to 2.9 min.", "r²SCAN+rVV10 single point, 4 runs: from 6 s (9 atoms, 96 k-points) to 59 s (36 atoms, 4 k-points, cell with vacuum) on 4 vCPUs, summing to 2.2 min.", "r²SCAN+rVV10 single point with band energies, 3 runs (cell with vacuum): from 41 s (54 atoms, 12 k-points, bands at 20 k-points) to 90 s (72 atoms, 12 k-points, bands at 21 k-points) on 16 vCPUs (Intel Xeon), summing to 3.3 min.", "r²SCAN+rVV10 single point with band energies, 2 runs (9 atoms, bands at 1 k-point): 8 s (64 k-points) and 10 s (120 k-points) on 4 vCPUs (Intel Xeon).", "HSE06 single point with band energies (9 atoms, 120 k-points, bands at 2 k-points): 87 s on 16 vCPUs (AMD EPYC).", "HSE06 single point, 3 runs (cell with vacuum): from 5.8 min (27 atoms, 8 k-points) to 17 min (45 atoms, 4 k-points) on 16 vCPUs (Intel Xeon), summing to 30 min.", "Together these used 14 vCPU-hours.", "These runs were for 3 cuts of its faces together."]}}